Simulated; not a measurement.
{"formula": "CdB3O3(OH)5·H2O", "space_group": "P-1", "property": "electric field gradients and quadrupole couplings", "method": {"name": "r²SCAN+rVV10", "program": "dft", "known_error": "In our tests on 74 crystals, 83 quadrupole couplings of various elements lay typically 10% from the measured ones, and within 25% four times in five, though small ones can be far off."}, "notes": ["The gradients are for atoms at rest. Vzz is the tensor's principal value of largest size. A coupling is the size of eQVzz/h, for the isotope's tabulated quadrupole moment Q (Stone, IAEA, INDC(NDS)-0833, 2021). A site's number counts its element's sites in the structure's order.", "Our tests had no ²H. Where water or a CH₃, NH₃ or NH₄ group turns, a measured coupling is an average, and can be far smaller.", "The remaining notes are on the crystal's structure and ground state.", "The gap in r²SCAN+rVV10 is typically 20 to 30% too narrow, by our tests."], "caution": "Some of these results are doubtful; see the notes after them.", "values": {"sites": {"Cd": {"Vzz_1e21_V_per_m2": 3.43, "asymmetry": 0.65}, "H1": {"Vzz_1e21_V_per_m2": 2.71, "asymmetry": 0.11, "isotope": "2H", "quadrupole_coupling_size_MHz": 0.187, "highest_NQR_line_MHz": 0.146}, "H2": {"Vzz_1e21_V_per_m2": 4.18, "asymmetry": 0.04, "isotope": "2H", "quadrupole_coupling_size_MHz": 0.289, "highest_NQR_line_MHz": 0.22}, "H3": {"Vzz_1e21_V_per_m2": 3.56, "asymmetry": 0.11, "isotope": "2H", "quadrupole_coupling_size_MHz": 0.246, "highest_NQR_line_MHz": 0.191}, "H4": {"Vzz_1e21_V_per_m2": 3.24, "asymmetry": 0.08, "isotope": "2H", "quadrupole_coupling_size_MHz": 0.224, "highest_NQR_line_MHz": 0.172}, "H5": {"Vzz_1e21_V_per_m2": 3.61, "asymmetry": 0.08, "isotope": "2H", "quadrupole_coupling_size_MHz": 0.249, "highest_NQR_line_MHz": 0.192}, "H6": {"Vzz_1e21_V_per_m2": 3.45, "asymmetry": 0.06, "isotope": "2H", "quadrupole_coupling_size_MHz": 0.239, "highest_NQR_line_MHz": 0.183}, "H7": {"Vzz_1e21_V_per_m2": 3.45, "asymmetry": 0.06, "isotope": "2H", "quadrupole_coupling_size_MHz": 0.239, "highest_NQR_line_MHz": 0.183}, "B1": {"Vzz_1e21_V_per_m2": -0.47, "asymmetry": 0.02, "Vzz_axis": "at 13° to its shortest bond (to O)", "isotope": "11B", "quadrupole_coupling_size_MHz": 0.457, "highest_NQR_line_MHz": 0.229}, "B2": {"Vzz_1e21_V_per_m2": -0.29, "asymmetry": 0.52, "Vzz_axis": "at 35° to its shortest bond (to O)", "isotope": "11B", "quadrupole_coupling_size_MHz": 0.282, "highest_NQR_line_MHz": 0.147}, "B3": {"Vzz_1e21_V_per_m2": 2.51, "asymmetry": 0.01, "Vzz_axis": "at 88° to its shortest bond (to O)", "isotope": "11B", "quadrupole_coupling_size_MHz": 2.47, "highest_NQR_line_MHz": 1.23}, "O1": {"Vzz_1e21_V_per_m2": 12.0, "asymmetry": 0.58, "isotope": "17O", "quadrupole_coupling_size_MHz": 7.4, "highest_NQR_line_MHz": 2.1}, "O2": {"Vzz_1e21_V_per_m2": 7.89, "asymmetry": 0.64, "isotope": "17O", "quadrupole_coupling_size_MHz": 4.88, "highest_NQR_line_MHz": 1.37}, "O3": {"Vzz_1e21_V_per_m2": 11.1, "asymmetry": 0.88, "isotope": "17O", "quadrupole_coupling_size_MHz": 6.88, "highest_NQR_line_MHz": 1.86}, "O4": {"Vzz_1e21_V_per_m2": -10.5, "asymmetry": 0.97, "isotope": "17O", "quadrupole_coupling_size_MHz": 6.49, "highest_NQR_line_MHz": 1.73}, "O5": {"Vzz_1e21_V_per_m2": 11.2, "asymmetry": 0.98, "isotope": "17O", "quadrupole_coupling_size_MHz": 6.94, "highest_NQR_line_MHz": 1.84}, "O6": {"Vzz_1e21_V_per_m2": 8.2, "asymmetry": 0.2, "isotope": "17O", "quadrupole_coupling_size_MHz": 5.08, "highest_NQR_line_MHz": 1.51}, "O7": {"Vzz_1e21_V_per_m2": 10.3, "asymmetry": 0.48, "isotope": "17O", "quadrupole_coupling_size_MHz": 6.4, "highest_NQR_line_MHz": 1.84}, "O8": {"Vzz_1e21_V_per_m2": 10.3, "asymmetry": 0.74, "isotope": "17O", "quadrupole_coupling_size_MHz": 6.36, "highest_NQR_line_MHz": 1.76}, "O9": {"Vzz_1e21_V_per_m2": 7.69, "asymmetry": 0.68, "isotope": "17O", "quadrupole_coupling_size_MHz": 4.76, "highest_NQR_line_MHz": 1.33}}}, "structure": {"cell": {"a": 6.404, "b": 6.517, "c": 8.103, "alpha": 86.79, "beta": 89.78, "gamma": 77.15}, "sites": [["Cd", "2i", 0.2448, 0.4865, 0.1266], ["H", "2i", 0.0582, 0.3377, 0.3981], ["H", "2i", 0.061, 0.8578, 0.2846], ["H", "2i", 0.1521, 0.0385, 0.0864], ["H", "2i", 0.2228, 0.4614, 0.4717], ["H", "2i", 0.2629, 0.7663, 0.561], ["H", "2i", 0.3311, 0.0826, 0.3979], ["H", "2i", 0.368, 0.8254, 0.8435], ["B", "2i", 0.1712, 0.211, 0.8694], ["B", "2i", 0.305, 0.5446, 0.7629], ["B", "2i", 0.4915, 0.1799, 0.696], ["O", "2i", 0.0434, 0.8264, 0.1709], ["O", "2i", 0.1565, 0.4406, 0.8525], ["O", "2i", 0.1938, 0.6635, 0.6178], ["O", "2i", 0.21, 0.3524, 0.3952], ["O", "2i", 0.2164, 0.1527, 0.0429], ["O", "2i", 0.3314, 0.0932, 0.7589], ["O", "2i", 0.3411, 0.9311, 0.3925], ["O", "2i", 0.3899, 0.6755, 0.8778], ["O", "2i", 0.495, 0.3867, 0.7122]], "relaxed_in": "r²SCAN+rVV10", "starting_structure": "a guess, made by putting other elements into another crystal's structure, and relaxing or resizing it with learned potentials"}, "ground_state": {"method": "r²SCAN+rVV10", "program": "dft", "energy_above_hull_meV_per_atom": 1, "magnetic_order": "none"}, "notes_on_the_results": {"notes": ["By Löwdin's projections, B1's p orbital along the axis of Vzz holds 0.59 electrons, and the two across it 0.59 each on average; B2's p orbital along the axis of Vzz holds 0.58 electrons, and the two across it 0.59 each on average; B3's p orbital along the axis of Vzz holds 0.53 electrons, and the two across it 0.61 each on average. These counts move charge from anions to cations, so they compare only between sites with like neighbours, and to about 0.03 electron. In our tests an imbalance of under 0.2 electron followed the gradient poorly.", "Where the asymmetry is near 1, Vzz's sign and axis say little."]}, "run_times": {"this_property": ["r²SCAN+rVV10 single point with electric field gradients (40 atoms, 140 k-points): 16 s on 16 vCPUs (Intel Xeon).", "r²SCAN+rVV10 single point (40 atoms, 140 k-points): 14 s on 16 vCPUs (AMD EPYC).", "Together these used 8.0 vCPU-minutes."]}}